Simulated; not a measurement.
{"material": "amorphous SiO₂/largely crystalline HfO₂ with an oxide layer of 50% Ga and 50% Ti", "family": "dipole layers between amorphous silica and largely crystalline hafnia", "design": {"dopant": "Ga", "codopant": "Ti", "share": 50}, "added_cations_1e14_per_cm2": {"Ga": 3.63, "Ti": 3.63}, "method": "Learned potentials made this structure. NEP89 quenched the two films, and PET-MAD relaxed them, and then, with every mass set to 25 u, melted the middle of the stack at 5000 K, held it at 3200 K for 4.5 ps, cooled it to 1400 K in 9 ps and then to 100 K, and relaxed it. r²SCAN at 500 eV (PAW, Γ point, dipole correction) then relaxed it for up to 12 steps, towards 0.12 eV/Å. Atoms tagged 0 stayed where the potentials put them, and those tagged 2 moved as one body. The undoped stacks' and crystalline oxides' values were calculated beforehand in the DFT code, with the same PAW files. A threshold shift is the vacuum step of a blank, which is the same stack with a layer of HfO₂, less this stack's.", "check_against_measurements": "This method missed its check: for six elements, differences between mean shifts were 0.32 V off, where 0.25 was allowed and predicting no change gives 0.44. That supports a large change's direction, and not its size. The other quantities are unchecked. No measured shift was compared for Ga. Measured with Ti alone, in other stacks: about +0.25 V for 1 nm of its oxide (Maeng et al., Applied Physics Letters 96, 082905, 2010).", "limits": "There is no silicon channel, gate metal or fixed charge, and the layer was put at the interface by hand. The potentials have no explicit long-range electrostatics. PET-MAD's energies favour large dipoles more than r²SCAN's do, so it probably exaggerates differences between layers. The slab's free faces can set its gap. The melt's height is fixed by an assumed volume for each oxide, which the added thickness mostly repeats.", "note": "This is one small glass. Its step scatters from glass to glass by 0.6 to 1.2 V, depending on the layer, so only the mean of many is a prediction. A state's shares are as the DFT code divides it among the atoms, and another division would give other shares.", "zero_of_the_shifts": "The blank only adds HfO₂ to HfO₂, which should shift nothing, yet its vacuum step lies 0.26 ± 0.05 V from that of the stack with no layer, for an unknown cause. So the zero of these shifts is unsure by about that much, and those from the blank were mostly more negative than the measured ones.", "threshold_shift_of_all_cells_V": {"mean": 0.102, "standard_error": 0.063, "cells": 127, "mean_from_the_stack_with_no_layer": 0.364}, "r2SCAN": {"vacuum_step_hafnia_less_silica_eV": -0.824, "slab_gap_eV": 2.795, "highest_filled_state_shares": {"O": 0.96, "Si": 0.0, "Hf": 0.03, "Ga": 0.0, "Ti": 0.0}, "lowest_empty_state_shares": {"O": 0.22, "Si": 0.0, "Hf": 0.03, "Ga": 0.0, "Ti": 0.74}, "threshold_shift_V": -0.878, "largest_force_left_eV_per_angstrom": 0.075, "dopants": {"Ga": {"effective_coordination_number": 4.04, "oxygen_bond_angstrom": 1.859, "share_of_its_oxygens_on_Si": 0.62, "share_of_its_oxygens_on_Hf": 0.46}, "Ti": {"effective_coordination_number": 4.21, "oxygen_bond_angstrom": 1.857, "share_of_its_oxygens_on_Si": 0.24, "share_of_its_oxygens_on_Hf": 0.82}}, "Si_O_Si_bridges": 41, "oxygens_on_one_Si": 14, "O_O_bonds": 0}, "structure_from_the_learned_potentials": {"cell_angstrom": [10.5, 10.5, 29.0], "elements": "O O O O O Si Si Si Si O Si Si O O O O O O O O Si Si O O Si Si O O O O Si O O Si Si O O Si O O Si Si Si Si O Si O O O O O O Si Si O O O Si O O O O O Si O O O O O Si O O Hf O Hf Hf Hf Hf O O O O O O O O O O O Hf O O O O O O O O O O O O O O Hf Hf Hf O O O O O Hf Hf Hf O O O O O Hf Hf Hf Hf Hf Hf O Hf O Hf Hf O O O O O Hf Hf O O Hf O O O Ga Ti O O O Ti O Ga Ti O O Ga O Ti O O O O O O Ga O", "tags": "0110100111100100111001010110001111000011111110111000011100000000001110012211112111212112212221211212122112122121212112121221222211221111212221121111111111111111111111", "positions_angstrom": [[1.5, 6.109, 8.789], [8.278, 0.571, 12.529], [0.045, 9.997, 11.89], [9.453, 1.032, 5.462], [10.338, 7.553, 12.903], [4.208, 8.184, 6.467], [9.647, 2.476, 6.257], [0.603, 8.483, 11.777], [9.519, 6.286, 13.409], [3.681, 10.161, 11.052], [6.865, 4.257, 9.59], [3.072, 6.487, 8.656], [7.533, 4.379, 8.158], [8.739, 1.201, 16.198], [8.498, 3.562, 5.844], [2.8, 2.696, 7.781], [2.102, 1.431, 10.042], [10.08, 2.232, 11.95], [2.031, 8.087, 14.766], [9.347, 2.106, 7.82], [7.524, 4.675, 6.572], [1.851, 1.579, 14.26], [7.769, 8.031, 7.901], [3.898, 2.28, 11.659], [6.704, 9.218, 7.931], [0.119, 6.841, 9.142], [0.552, 0.735, 17.93], [3.265, 4.152, 5.697], [8.193, 6.123, 6.188], [9.105, 8.671, 5.661], [2.887, 1.04, 11.412], [6.359, 0.557, 14.184], [9.162, 0.614, 9.976], [6.714, 0.939, 12.629], [9.963, 10.041, 5.974], [0.976, 9.902, 5.454], [5.645, 8.907, 6.746], [2.952, 1.328, 8.646], [6.072, 0.301, 11.282], [2.036, 0.986, 12.772], [5.036, 6.084, 10.966], [3.036, 7.818, 13.459], [9.558, 0.75, 11.538], [5.238, 3.115, 11.436], [0.35, 8.024, 10.241], [2.338, 2.895, 6.225], [5.538, 7.255, 11.927], [3.696, 6.504, 10.173], [6.225, 5.713, 9.925], [3.351, 7.867, 7.82], [0.69, 3.065, 6.092], [9.98, 10.101, 7.596], [4.397, 5.188, 6.335], [5.034, 10.302, 10.13], [5.819, 9.139, 9.33], [5.659, 3.173, 9.869], [5.934, 4.643, 6.132], [2.359, 10.478, 6.069], [3.961, 5.355, 7.903], [3.424, 9.337, 5.647], [2.252, 0.192, 7.701], [2.692, 1.472, 5.474], [4.458, 0.77, 8.91], [8.807, 7.499, 6.794], [10.143, 7.243, 7.657], [4.354, 6.725, 5.72], [2.151, 8.304, 12.173], [9.626, 5.778, 9.774], [7.933, 3.764, 10.693], [9.003, 0.622, 8.377], [7.481, 0.161, 7.948], [9.096, 6.266, 14.964], [3.869, 5.041, 23.117], [5.019, 3.29, 23.542], [6.863, 8.612, 18.998], [8.551, 7.983, 16.353], [0.273, 8.959, 18.416], [7.143, 2.308, 15.883], [10.269, 3.299, 23.546], [1.446, 10.062, 19.864], [5.015, 5.16, 18.437], [3.708, 5.365, 15.998], [2.577, 3.297, 23.493], [6.16, 5.558, 14.465], [5.339, 5.041, 21.728], [6.328, 2.522, 12.48], [9.273, 5.06, 18.875], [5.338, 8.543, 21.726], [10.265, 10.298, 23.541], [5.709, 9.322, 15.174], [7.824, 10.297, 23.491], [7.866, 8.546, 21.534], [5.34, 1.544, 21.723], [8.812, 8.72, 18.469], [2.574, 10.294, 23.488], [2.881, 2.148, 17.41], [4.941, 8.317, 18.526], [2.618, 1.549, 21.533], [8.179, 6.224, 12.452], [2.616, 8.548, 21.529], [7.421, 3.907, 17.021], [5.016, 10.293, 23.538], [5.014, 6.791, 23.541], [0.715, 7.276, 19.666], [3.951, 6.585, 17.575], [1.204, 10.299, 22.015], [2.231, 1.538, 19.263], [7.867, 5.045, 21.536], [10.265, 6.796, 23.542], [2.098, 5.341, 18.076], [7.822, 6.8, 23.492], [4.295, 8.826, 13.745], [6.458, 3.293, 22.016], [5.562, 1.602, 19.327], [1.208, 3.3, 22.018], [0.355, 2.158, 14.648], [6.791, 6.778, 19.849], [7.869, 1.549, 21.535], [6.508, 10.36, 19.868], [7.826, 3.297, 23.493], [3.234, 4.65, 19.611], [3.867, 8.542, 23.114], [9.117, 8.546, 23.119], [7.255, 5.017, 18.92], [6.454, 6.793, 22.017], [9.12, 5.046, 23.12], [2.573, 6.798, 23.484], [3.872, 1.543, 23.117], [3.378, 6.781, 19.641], [4.261, 4.683, 14.368], [6.455, 10.294, 22.016], [0.088, 8.548, 21.729], [5.749, 1.65, 17.321], [6.64, 3.27, 19.812], [3.992, 2.802, 19.641], [4.337, 8.059, 16.127], [9.121, 1.548, 23.12], [3.287, 8.812, 19.589], [0.09, 1.552, 21.73], [2.618, 5.043, 21.531], [1.202, 6.797, 22.013], [7.272, 8.171, 14.485], [7.478, 6.45, 17.105], [0.088, 5.047, 21.727], [9.087, 4.972, 11.223], [2.827, 9.174, 15.93], [2.3, 8.663, 17.686], [4.19, 0.114, 15.869], [5.334, 3.078, 15.237], [0.308, 5.915, 18.498], [1.757, 0.328, 15.321], [6.642, 6.916, 13.285], [10.454, 0.69, 16.241], [10.157, 4.837, 12.843], [1.514, 3.341, 19.877], [7.6, 5.167, 15.643], [3.389, 6.246, 13.403], [4.103, 1.924, 16.183], [4.888, 4.66, 11.907], [10.156, 9.393, 16.303], [3.901, 0.267, 19.355], [6.923, 9.161, 16.851], [2.997, 2.673, 14.604], [8.228, 3.509, 14.546], [9.677, 3.063, 13.529], [10.357, 7.112, 17.241]]}, "structure_after_r2SCAN": {"cell_angstrom": [10.5, 10.5, 29.0], "elements": "O O O O O Si Si Si Si O Si Si O O O O O O O O Si Si O O Si Si O O O O Si O O Si Si O O Si O O Si Si Si Si O Si O O O O O O Si Si O O O Si O O O O O Si O O O O O Si O O Hf O Hf Hf Hf Hf O O O O O O O O O O O Hf O O O O O O O O O O O O O O Hf Hf Hf O O O O O Hf Hf Hf O O O O O Hf Hf Hf Hf Hf Hf O Hf O Hf Hf O O O O O Hf Hf O O Hf O O O Ga Ti O O O Ti O Ga Ti O O Ga O Ti O O O O O O Ga O", "tags": "0110100111100100111001010110001111000011111110111000011100000000001110012211112111212112212221211212122112122121212112121221222211221111212221121111111111111111111111", "positions_angstrom": [[1.5, 6.109, 8.789], [8.283, 0.669, 12.539], [0.019, 10.059, 11.863], [9.453, 1.032, 5.462], [10.351, 7.625, 12.873], [4.208, 8.184, 6.467], [9.647, 2.476, 6.257], [0.584, 8.551, 11.73], [9.499, 6.38, 13.375], [3.724, 10.224, 11.085], [6.843, 4.296, 9.578], [3.072, 6.487, 8.656], [7.533, 4.379, 8.158], [8.626, 1.31, 16.127], [8.498, 3.562, 5.844], [2.8, 2.696, 7.781], [2.105, 1.435, 10.036], [10.065, 2.31, 11.898], [2.025, 8.258, 14.641], [9.347, 2.106, 7.82], [7.524, 4.675, 6.572], [1.772, 1.695, 14.203], [7.769, 8.031, 7.901], [3.88, 2.354, 11.645], [6.704, 9.218, 7.931], [0.122, 6.851, 9.137], [0.428, 0.893, 17.829], [3.265, 4.152, 5.697], [8.193, 6.123, 6.188], [9.105, 8.671, 5.661], [2.899, 1.09, 11.412], [6.316, 0.667, 14.134], [9.135, 0.638, 9.972], [6.713, 1.022, 12.592], [9.963, 10.041, 5.974], [0.976, 9.902, 5.454], [5.645, 8.907, 6.746], [2.952, 1.328, 8.646], [6.122, 0.355, 11.236], [2.012, 1.044, 12.746], [5.038, 6.142, 10.925], [3.033, 7.928, 13.352], [9.548, 0.82, 11.522], [5.219, 3.184, 11.409], [0.313, 8.063, 10.207], [2.338, 2.895, 6.225], [5.56, 7.338, 11.829], [3.678, 6.537, 10.164], [6.201, 5.758, 9.858], [3.351, 7.867, 7.82], [0.69, 3.065, 6.092], [9.98, 10.101, 7.596], [4.397, 5.188, 6.335], [5.053, 10.326, 10.133], [5.823, 9.15, 9.331], [5.635, 3.216, 9.839], [5.934, 4.643, 6.132], [2.359, 10.478, 6.069], [3.961, 5.355, 7.903], [3.424, 9.337, 5.647], [2.252, 0.192, 7.701], [2.692, 1.472, 5.474], [4.458, 0.77, 8.91], [8.807, 7.499, 6.794], [10.143, 7.243, 7.657], [4.354, 6.725, 5.72], [2.144, 8.409, 12.07], [9.623, 5.786, 9.744], [7.891, 3.837, 10.709], [9.003, 0.622, 8.377], [7.481, 0.161, 7.948], [9.04, 6.371, 14.916], [3.671, 5.215, 22.991], [4.821, 3.464, 23.416], [6.757, 8.785, 18.914], [8.463, 8.118, 16.273], [0.16, 9.112, 18.328], [7.055, 2.445, 15.807], [10.071, 3.474, 23.42], [1.294, 10.228, 19.759], [4.915, 5.315, 18.342], [3.65, 5.512, 15.908], [2.379, 3.472, 23.366], [6.106, 5.691, 14.392], [5.142, 5.216, 21.602], [6.32, 2.594, 12.432], [9.163, 5.2, 18.766], [5.14, 8.717, 21.599], [10.068, 10.473, 23.414], [5.643, 9.436, 15.097], [7.626, 10.472, 23.365], [7.668, 8.721, 21.408], [5.142, 1.719, 21.597], [8.712, 8.864, 18.383], [2.376, 10.469, 23.362], [2.78, 2.282, 17.301], [4.834, 8.496, 18.44], [2.42, 1.724, 21.407], [8.17, 6.348, 12.4], [2.418, 8.723, 21.402], [7.318, 4.041, 16.948], [4.818, 10.468, 23.412], [4.816, 6.966, 23.414], [0.598, 7.411, 19.578], [3.87, 6.749, 17.496], [1.006, 10.474, 21.889], [2.082, 1.712, 19.16], [7.669, 5.22, 21.41], [10.067, 6.97, 23.416], [2.008, 5.515, 17.967], [7.624, 6.974, 23.365], [4.349, 8.861, 13.607], [6.26, 3.468, 21.89], [5.413, 1.768, 19.224], [1.01, 3.474, 21.891], [0.269, 2.258, 14.576], [6.658, 6.946, 19.74], [7.671, 1.723, 21.409], [6.363, 10.536, 19.753], [7.628, 3.471, 23.366], [3.104, 4.82, 19.517], [3.669, 8.717, 22.988], [8.919, 8.721, 22.993], [7.139, 5.178, 18.852], [6.256, 6.968, 21.89], [8.922, 5.22, 22.994], [2.375, 6.973, 23.358], [3.674, 1.718, 22.99], [3.284, 6.945, 19.543], [4.197, 4.811, 14.293], [6.257, 10.469, 21.89], [-0.109, 8.723, 21.603], [5.638, 1.792, 17.224], [6.482, 3.436, 19.706], [3.844, 2.973, 19.538], [4.246, 8.23, 16.048], [8.923, 1.723, 22.994], [3.173, 8.978, 19.506], [-0.108, 1.726, 21.603], [2.42, 5.218, 21.405], [1.005, 6.972, 21.886], [7.24, 8.31, 14.408], [7.381, 6.592, 17.022], [-0.11, 5.222, 21.601], [9.038, 5.064, 11.211], [2.728, 9.328, 15.876], [2.188, 8.806, 17.605], [4.105, 0.244, 15.715], [5.249, 3.188, 15.126], [0.202, 6.051, 18.397], [1.677, 0.459, 15.274], [6.622, 7.042, 13.221], [10.341, 0.819, 16.147], [10.116, 4.922, 12.821], [1.36, 3.52, 19.741], [7.529, 5.3, 15.585], [3.338, 6.348, 13.289], [4.016, 2.048, 16.087], [4.886, 4.733, 11.868], [10.071, 9.518, 16.209], [3.756, 0.434, 19.256], [6.83, 9.288, 16.773], [2.894, 2.814, 14.522], [8.156, 3.62, 14.474], [9.599, 3.159, 13.461], [10.265, 7.256, 17.153]]}, "run_times": ["melt and quench of 2 cells with the learned potential PET-MAD, 64 runs (166 atoms): 3,446 to 5,649 s each on 4 vCPUs (AMD EPYC).", "r²SCAN relaxation, 128 runs (166 atoms): 92 to 744 s each on 16 vCPUs (AMD EPYC, Intel Xeon).", "HSE06 single point, 4 runs (166 atoms): 446 to 1,304 s each on 16 vCPUs (AMD EPYC, Intel Xeon)."]}